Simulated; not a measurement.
{"formula": "Na4CeNp3Te8", "space_group": "R-3m", "property": "electric field gradients and quadrupole couplings", "method": {"name": "r²SCAN+rVV10", "program": "dft", "known_error": "In our tests on 74 crystals, none a known magnet or with a U, 83 quadrupole couplings lay typically 10% from the measured ones, but small ones can be far off, and in four salts with nearly degenerate d orbitals Fe's Mössbauer splittings were mostly 1.6 to 3 times too large."}, "notes": ["The gradients are for atoms at rest. Vzz is the tensor's principal value of largest size. A coupling is the size of eQVzz/h, for the isotope's tabulated quadrupole moment Q (Stone, IAEA, INDC(NDS)-0833, 2021). A site's number counts its element's sites in the structure's order.", "Spin–orbit coupling is left out, which can move the gradients at and beside Ce, Np and Te. In our tests it moved some heavy elements' by next to nothing, and Bi's in Bi₂Se₃ by over half.", "The gradients are those of the magnetic state, whose order, uneven filling of the orbitals or slight distortion can give a site a gradient or an asymmetry that the structure's symmetry forbids. Where it makes a site's atoms differ, the largest is given. An NQR line leaves out the hyperfine field of that order, which would split it.", "The remaining notes are on the crystal's structure and ground state.", "r²SCAN leaves the 4f electron of trivalent Ce at the Fermi level, which can make an insulator a metal. A partly filled 4f shell has several states in r²SCAN, and a calculation can end in one that is up to 0.1 eV per atom above the lowest.", "A partly filled 5f shell has several states in r²SCAN, and a calculation can end in one that is up to 0.1 eV per atom above the lowest, with another gap and another ranking of the magnetic orders.", "The ground state's moments on neptunium are the spins alone, without the orbital moments that spin–orbit coupling brings. The real moments on neptunium, and their order, may be quite different, or they may vanish.", "Spin–orbit coupling, which is left out, splits the 5f bands of neptunium, and may change the band gap markedly.", "Beside the open 4f shell of trivalent Ce, Eu or Yb, the gap in r²SCAN+rVV10 usually opens at the 4f levels, and was 4 to 8 times too narrow in our tests on five oxides.", "r²SCAN+rVV10 can choose the wrong magnetic order, or give one to a crystal that really has none."], "caution": "Some of these results are doubtful; see the notes after them.", "values": {"sites": {"Na1": {"Vzz_1e21_V_per_m2": -0.011, "asymmetry": 0.0, "Vzz_axis": "along c", "isotope": "23Na", "quadrupole_coupling_size_MHz": 0.027, "highest_NQR_line_MHz": 0.013}, "Na2": {"Vzz_1e21_V_per_m2": -0.029, "asymmetry": 0.18, "Vzz_axis": "at 49° to its shortest bond (to Te)", "isotope": "23Na", "quadrupole_coupling_size_MHz": 0.074, "highest_NQR_line_MHz": 0.037}, "Ce": {"Vzz_1e21_V_per_m2": null}, "Np": {"Vzz_1e21_V_per_m2": null}, "Te1": {"Vzz_1e21_V_per_m2": -1.45, "asymmetry": 0.0}, "Te2": {"Vzz_1e21_V_per_m2": -1.29, "asymmetry": 0.09}}}, "structure": {"cell": {"a": 9.05, "c": 22.244}, "sites": [["Na", "3a", 0, 0, 0], ["Na", "9e", 0.5, 0, 0], ["Ce", "3b", 0, 0, 0.5], ["Np", "9d", 0.5, 0, 0.5], ["Te", "6c", 0, 0, 0.247], ["Te", "18h", 0.1657, 0.8343, 0.0858]], "relaxed_in": "r²SCAN+rVV10", "starting_structure": "a calculated one from the Alexandria database"}, "ground_state": {"method": "r²SCAN+rVV10", "program": "dft", "energy_above_hull_meV_per_atom": 8, "magnetic_order": "ferromagnetic", "kind_of_order_is_decided_in_this_method": false}, "notes_on_the_results": {"notes": ["In 10²¹ V/m², Vzz comes out as +21.8 (asymmetry 0.00) at Ce and +2.85 (asymmetry 0.95) at Np. That isn't given as a value, since the f shell may be partly filled, and this calculation can't be relied on for which of its orbitals are filled.", "Where the asymmetry is near 1, Vzz's sign and axis say little.", "The remaining notes are on the crystal's structure and ground state.", "The magnetic order is undecided, since the runs disagree on how the lowest states rank.", "The magnetic order is in doubt, since the runs that ranked the orders may have filled the orbitals differently.", "An earlier run with moments ended about 18 meV per atom below the ground state that is given, in a state of the electrons that the final runs didn't find again. So the crystal's energy is probably too high by about that, and the differences between its magnetic orders are in doubt."]}, "run_times": {"this_property": ["r²SCAN+rVV10 single point with electric field gradients (16 atoms, 4×4×4 k-mesh, spin-polarised): 8.8 min on 16 vCPUs (Intel Xeon)."]}}